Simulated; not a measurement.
{"formula": "C40H26K2O8", "space_group": "C2/c", "property": "surface energy and band edges", "of": {"face": "(0 0 1)", "terminations": ["H (out of HC2), with HO (out of HCO) at 0.56 Å, HC (out of HC2) at 0.94 Å, CO (out of HCO) at 1.22 Å, HC (out of HC3) at 1.48 Å, KH at 1.65 Å, 3 C (out of HC3) at 1.85 Å, HO (out of HCO) at 2.04 Å, C at 2.24 Å, C (out of HC2) at 2.44 Å, H at 2.57 Å, CO (out of HCO) at 2.74 Å, HC2 at 2.96 Å, 2 C (out of HC2) at 3.28 Å and HCO at 3.50 Å beneath it as cut", "H (out of HC2), with H (out of HCO) at 0.53 Å, HC (out of HC2) at 0.94 Å, C (out of HCO) at 1.23 Å, H (out of HC3) at 1.51 Å, 2 C (out of HC3) at 1.86 Å, H (out of HCO) at 1.99 Å, C at 2.24 Å, C (out of HC2) at 2.44 Å, H at 2.57 Å, C (out of HCO) at 2.79 Å, HC2 at 2.96 Å, 2 C (out of HC2) at 3.28 Å and HCO at 3.50 Å beneath it as cut"]}, "method": {"name": "r²SCAN+rVV10 on a slab", "program": "dft"}, "notes": ["The cut isn't flat, but goes round some atoms.", "The cut breaks 3.3 K–O (2.70 to 2.84 Å) and 0.8 C–C (1.49 Å) bonds per nm², for the two new faces together.", "The slab's two sides differ, so its energy and stress are their means, and any pair of numbers is in the order of the terminations.", "The slab is bare and stoichiometric. A learned potential (PET-OMat) chose its cut.", "The remaining notes are on the crystal's structure and ground state.", "The gap in r²SCAN+rVV10 is typically 20 to 30% too narrow, by our tests."], "caution": "Some of these results are doubtful; see the notes after them.", "structure": {"cell": {"a": 34.844, "b": 6.861, "c": 5.947, "beta": 97.21}, "sites": [["K", "4e", 0, 0.2045, 0.25], ["H", "4e", 0, 0.6471, 0.25], ["H", "8f", 0.0801, 0.3902, 0.406], ["H", "8f", 0.1185, 0.0981, 0.0291], ["H", "8f", 0.1456, 0.394, 0.3087], ["H", "8f", 0.1852, 0.108, 0.94], ["H", "8f", 0.1976, 0.382, 0.2271], ["H", "8f", 0.2378, 0.1156, 0.8681], ["C", "8f", 0.0546, 0.2363, 0.7836], ["C", "8f", 0.0948, 0.2424, 0.724], ["C", "8f", 0.1031, 0.327, 0.5225], ["C", "8f", 0.1249, 0.1634, 0.8721], ["C", "8f", 0.1406, 0.3292, 0.4684], ["C", "8f", 0.1625, 0.1696, 0.82], ["C", "8f", 0.1714, 0.2503, 0.6157], ["C", "8f", 0.2113, 0.2498, 0.5572], ["C", "8f", 0.2202, 0.3234, 0.3499], ["C", "8f", 0.2424, 0.1758, 0.7053], ["O", "8f", 0.0308, 0.3613, 0.6767], ["O", "8f", 0.0453, 0.1203, 0.9269]], "relaxed_in": "r²SCAN+rVV10", "starting_structure": "a measured one from the Crystallography Open Database", "slab": {"atoms": 228, "thickness_A": 17.7, "surface_cell": {"a": 6.86, "b": 17.76, "gamma": 101.1}}}, "values": {"mean_surface_energy_J_per_m2": null, "ionisation_energy_eV": null, "electron_affinity_eV": null}, "ground_state": {"method": "r²SCAN+rVV10", "program": "dft", "energy_above_hull_meV_per_atom": 146, "magnetic_order": "none"}, "notes_on_the_results": {"notes": ["As cut, the slab has an electric field inside, from a polar cut or from charge that passes between its sides, and it wasn't relaxed. Another termination of this face needn't have one. Such a field tilts a slab's levels, and makes its energy depend on its thickness. So its figures are unreliable, and none is given as a value."], "on_the_method": {"known_error": "None applies, since it gives no value."}}, "run_times": {"this_property": ["The learned potential PET-OMat, first guess at the structure, which DFT may not use (76 atoms): 22 s on 4 vCPUs (Intel Xeon).", "The learned potential PET-OMat, screening and relaxations of candidate slabs, 5 runs: from 12 s (at most 128 atoms) to 10 min (at most 200 atoms, 1 face) on 16 vCPUs, summing to 31 min.", "r²SCAN+rVV10 single point, 14 runs: from 15 s (76 atoms, 6 k-points, cell with vacuum) to 11 min (228 atoms, 40 k-points, cell with vacuum) on 16 vCPUs, summing to 44 min.", "r²SCAN+rVV10 relaxation in a fixed cell, 2 runs (9 k-points, cell with vacuum): 1.7 min (152 atoms, 8 steps) and 2.0 min (76 atoms, 20 steps) on 16 vCPUs (Intel Xeon).", "r²SCAN+rVV10 single point with band energies, 3 runs: from 8 s (76 atoms, 20 k-points, bands at 1 k-point) to 81 s (152 atoms, 12 k-points, bands at 29 k-points, cell with vacuum) on 16 vCPUs, summing to 98 s.", "HSE06 single point with band energies (76 atoms, 20 k-points, bands at 3 k-points): 48 s on 32 vCPUs (Intel Xeon).", "HSE06 single point (76 atoms, 6 k-points, cell with vacuum): 2.4 min on 16 vCPUs (Intel Xeon).", "Together these used 22 vCPU-hours.", "These runs were for 4 cuts of its faces together."]}}